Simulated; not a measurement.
{"formula": "Fe3Si", "space_group": "Pm-3m", "property": "electric field gradients and quadrupole couplings", "method": {"name": "r²SCAN", "program": "dft", "known_error": "In our tests on 74 crystals, none a known magnet or with a U, 83 quadrupole couplings lay typically 10% from the measured ones, but small ones can be far off, and in four salts with nearly degenerate d orbitals Fe's Mössbauer splittings were mostly 1.6 to 3 times too large."}, "notes": ["The gradients are for atoms at rest. Vzz is the tensor's principal value of largest size.", "The gradients are those of the magnetic state, whose order, uneven filling of the orbitals or slight distortion can give a site a gradient or an asymmetry that the structure's symmetry forbids. Where it makes a site's atoms differ, the largest is given.", "The remaining notes are on the crystal's structure and ground state.", "r²SCAN puts the magnetic metals Cr, Fe and Co too low in energy beside many of their compounds, so one that has been made can seem unstable, most of all where that element is among its competing phases.", "r²SCAN can give a metal moments that are too large, or that the real one lacks, and can choose the wrong order."], "caution": "The crystal's structure or ground state is in some doubt; see the notes after the results.", "values": {"sites": {"Fe": {"Vzz_1e21_V_per_m2": -5.71, "asymmetry": 0.0, "Vzz_axis": "along ⟨100⟩"}, "Si": {"Vzz_1e21_V_per_m2": 0.0}}}, "structure": {"cell": {"a": 3.597}, "sites": [["Fe", "3c", 0, 0.5, 0.5], ["Si", "1a", 0, 0, 0]], "relaxed_in": "r²SCAN", "starting_structure": "a calculated one from the Alexandria database"}, "ground_state": {"method": "r²SCAN", "program": "dft", "energy_above_hull_meV_per_atom": 14, "magnetic_order": "ferromagnetic"}, "notes_on_the_results": {"notes": ["Among the atoms of Fe, Vzz lies along 3 different directions.", "By Löwdin's projections, Fe's d orbitals hold 6.78 electrons, and dxy + dx²−y² − (dxz + dyz)/2 − dz² is −0.09, with z along the axis of Vzz. These counts move charge from anions to cations, so they compare only between sites with like neighbours, and to about 0.03 electron. A positive imbalance makes Vzz more positive, but uneven p orbitals, which aren't counted, often outweigh it.", "The remaining notes are on the crystal's structure and ground state.", "The crystal's relaxation moved far from the starting structure.", "The crystal's relaxation began in space group P4/mmm with 4 atoms in the primitive cell, and ended within 0.03 Å of the higher symmetry of space group Pm-3m.", "The crystal lies 14 meV per atom above another structure of this formula, one from our own calculations in space group Pm-3n."]}, "run_times": {"this_property": ["r²SCAN single point with electric field gradients (4 atoms, 21,296 k-points, spin-polarised): 34 s on 16 vCPUs (AMD EPYC).", "r²SCAN single point with electric field gradients (4 atoms, 8,788 k-points, spin-polarised): 46 s on 4 vCPUs (AMD EPYC).", "r²SCAN single point (4 atoms, 4,394 k-points, spin-polarised): 36 s on 4 vCPUs (AMD EPYC).", "Together these used 15 vCPU-minutes."]}}